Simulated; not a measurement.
{"film": "amorphous In–Ga–Zn oxide (In:Ga:Zn = 3:1:1)", "defect": "an oxygen vacancy", "method": "Plane-wave PAW DFT in VASP 6.6.1, with the potentials In_d, Ga_d_GW, Zn, O and H, at 450 eV, in a periodic amorphous cell of about 72 metal atoms, made self-consistent at the one k-point (¼, ¼, ¼). Each run begins with a rough one in PBEsol, which in a charged cell gives a BRMIX warning, as it starts from neutral atoms. Every run is a single point at a structure that r²SCAN relaxed in our DFT code, in a cell that a learned potential had quenched. A defect's structure is a minimum from a search about one site. It needn't be the lowest there, nor its charge the stable one. The cell has one defect for about 100 O, and a uniform background cancels any charge. Its O are matched to the perfect film's by the least movement, which also names any vacant site, and a distance from the defect is from the nearest of that site and its H. The O K edge is the absorption of X-rays by one O's 1s electron, in the dipole approximation, as the mean of three polarisations. The cell is made self-consistent, without spin, with a whole 1s electron or half of one taken from that O and from the cell, in the meta-GGA r²SCAN or LAK. With that density held, the empty levels are found at four special k-points. A line's energy is its level, plus the cost in total energy of the whole hole in the same functional, plus one constant for each method, which puts crystalline ZnO's highest peak at 537.6 eV, the median of seven published spectra, which span 1.1 eV. Lines are Gaussians, 1 eV wide at half height, and there are no vibrations or excitations of a second electron. Everything is for 528 to 548 eV. The edge is where the cross-section first reaches 0.25 Mb, the mean energy is weighted by it, and a peak is a maximum that stands out by 3% of the highest. An initial-state shift is the depth of r²SCAN's 1s level with no hole, less the mean in the perfect cell. For that, the levels of the half of the atoms that lie furthest from the defect are aligned with the perfect cell's. The O is the hydroxyl's, or at a vacancy the one within 4 Å whose level the vacancy changes most, up or down. It's compared with the O at the same site of the perfect film. A film's spectrum would be the mean over all its O. In, Ga and Zn count as bonded to O within 2.65, 2.35 and 2.5 Å, and to H within 2.45, 2.2 and 2.25, and H to O within 1.3. Sites with no such form, which can be most of them, give no value. Two sites that lead to one form count once, and a quantity is over those that have it in all its methods.", "film's_making": "The film is modelled by 8 cubic, periodic and stoichiometric cells of 168 atoms, with no surface and no hydrogen of their own. A learned potential cooled each from a melt, at 10 K/ps from 1,900 to 700 K, at no pressure. r²SCAN relaxed the cells to zero pressure, though a cube keeps a shear stress of about 1 GPa, and aged them: it put a vacancy (neutral, and +2) or a proton at each O, or a hydride beside each metal atom, relaxed, undid that and relaxed again, and kept any form that was over 0.04 eV lower with no O–O or metal–metal bond. A wider search can still find lower ones. A sputtered or ALD film isn't made so, and its structure may differ.", "known_errors": "At three sites in r²SCAN with a whole hole, a 3×3×3 mesh in place of the four k-points changed the cross-section by 1% on average, and moved the edge and peaks by at most 0.1 eV, though a faint peak can come or go. No larger cell was tried, and no second code has repeated a spectrum.", "lab_check": "Six measured peaks of crystalline β-Ga₂O₃, In₂O₃ and Mg(OH)₂ were compared with our nearest ones. On the scale that we had fixed beforehand, from the highest peaks of ZnO and MgO, r²SCAN's with a whole hole were 1.0 eV off on average, or 30% of the peaks' spacing, which misses our bar of 15%. That matched different peaks of MgO, so after seeing the spectra we set the scale here on ZnO alone. On it the miss is 0.5 eV (15%) with a whole hole in either functional, which is no fresh test. Half a hole does as well on the oxides, but gives no separate first peak in the hydroxide. The heights weren't checked, and we found no measured spectrum of a film like these or of a defect.", "summary_of": "O K edges", "density_g/cm³": 6.27, "cells": 8, "the change from the perfect film in the edge of the most changed O within 4 Å at charge +2, in eV": {"values": 34, "how_many_of_those_are_of_a_form_that": {"leaves a lasting rearrangement of the film": 10, "relaxes to another structure in HSE06": 1, "lies over another that a wider search found at its site": 5}, "mean": {"r²SCAN, whole hole": -0.1, "r²SCAN, half a hole": -0.15, "LAK, whole hole": -0.14}, "standard_deviation": {"r²SCAN, whole hole": 0.39, "r²SCAN, half a hole": 0.45, "LAK, whole hole": 0.41}, "least": {"r²SCAN, whole hole": -1.27, "r²SCAN, half a hole": -1.48, "LAK, whole hole": -1.42}, "most": {"r²SCAN, whole hole": 0.69, "r²SCAN, half a hole": 0.71, "LAK, whole hole": 0.7}, "mean_by_the_atom's_neighbours,_or_for_a_hydroxyl's_H_by_its_O's": {"In2Ga (3 values)": {"r²SCAN, whole hole": 0.0, "r²SCAN, half a hole": -0.07, "LAK, whole hole": 0.01}, "In2GaZn (5 values)": {"r²SCAN, whole hole": -0.04, "r²SCAN, half a hole": -0.09, "LAK, whole hole": -0.06}, "In3 (4 values)": {"r²SCAN, whole hole": -0.08, "r²SCAN, half a hole": -0.11, "LAK, whole hole": -0.13}, "In4 (4 values)": {"r²SCAN, whole hole": -0.43, "r²SCAN, half a hole": -0.52, "LAK, whole hole": -0.48}, "InGaZn (5 values)": {"r²SCAN, whole hole": -0.44, "r²SCAN, half a hole": -0.43, "LAK, whole hole": -0.51}}}, "the change from the perfect film in the edge of the most changed O within 4 Å at charge 0, in eV": {"values": 31, "how_many_of_those_are_of_a_form_that": {"is shallow in r²SCAN, and may ionise in a larger cell": 9, "lies over another that a wider search found at its site": 1, "leaves a lasting rearrangement of the film": 5, "relaxes to another structure in HSE06": 1}, "mean": {"r²SCAN, whole hole": -0.33, "r²SCAN, half a hole": -0.45, "LAK, whole hole": -0.35}, "standard_deviation": {"r²SCAN, whole hole": 0.27, "r²SCAN, half a hole": 0.31, "LAK, whole hole": 0.27}, "least": {"r²SCAN, whole hole": -0.95, "r²SCAN, half a hole": -1.19, "LAK, whole hole": -1.07}, "most": {"r²SCAN, whole hole": 0.22, "r²SCAN, half a hole": 0.12, "LAK, whole hole": 0.19}, "mean_by_the_atom's_neighbours,_or_for_a_hydroxyl's_H_by_its_O's": {"In2Ga (3 values)": {"r²SCAN, whole hole": -0.47, "r²SCAN, half a hole": -0.61, "LAK, whole hole": -0.46}, "In2GaZn (3 values)": {"r²SCAN, whole hole": -0.3, "r²SCAN, half a hole": -0.49, "LAK, whole hole": -0.29}, "In3 (6 values)": {"r²SCAN, whole hole": -0.47, "r²SCAN, half a hole": -0.53, "LAK, whole hole": -0.5}, "In3Ga (4 values)": {"r²SCAN, whole hole": -0.29, "r²SCAN, half a hole": -0.43, "LAK, whole hole": -0.32}, "InGaZn2 (3 values)": {"r²SCAN, whole hole": -0.39, "r²SCAN, half a hole": -0.54, "LAK, whole hole": -0.39}}}, "the change from the perfect film in the mean energy of the most changed O within 4 Å at charge +2, in eV": {"values": 34, "how_many_of_those_are_of_a_form_that": {"leaves a lasting rearrangement of the film": 10, "relaxes to another structure in HSE06": 1, "lies over another that a wider search found at its site": 5}, "mean": {"r²SCAN, whole hole": -0.09, "r²SCAN, half a hole": -0.14, "LAK, whole hole": -0.11}, "standard_deviation": {"r²SCAN, whole hole": 0.15, "r²SCAN, half a hole": 0.19, "LAK, whole hole": 0.15}, "least": {"r²SCAN, whole hole": -0.34, "r²SCAN, half a hole": -0.48, "LAK, whole hole": -0.38}, "most": {"r²SCAN, whole hole": 0.21, "r²SCAN, half a hole": 0.19, "LAK, whole hole": 0.22}, "mean_by_the_atom's_neighbours,_or_for_a_hydroxyl's_H_by_its_O's": {"In2Ga (3 values)": {"r²SCAN, whole hole": -0.05, "r²SCAN, half a hole": -0.11, "LAK, whole hole": -0.07}, "In2GaZn (5 values)": {"r²SCAN, whole hole": -0.17, "r²SCAN, half a hole": -0.22, "LAK, whole hole": -0.19}, "In3 (4 values)": {"r²SCAN, whole hole": -0.16, "r²SCAN, half a hole": -0.21, "LAK, whole hole": -0.18}, "In4 (4 values)": {"r²SCAN, whole hole": -0.16, "r²SCAN, half a hole": -0.3, "LAK, whole hole": -0.19}, "InGaZn (5 values)": {"r²SCAN, whole hole": -0.06, "r²SCAN, half a hole": -0.16, "LAK, whole hole": -0.08}}}, "the change from the perfect film in the mean energy of the most changed O within 4 Å at charge 0, in eV": {"values": 31, "how_many_of_those_are_of_a_form_that": {"is shallow in r²SCAN, and may ionise in a larger cell": 9, "lies over another that a wider search found at its site": 1, "leaves a lasting rearrangement of the film": 5, "relaxes to another structure in HSE06": 1}, "mean": {"r²SCAN, whole hole": -0.07, "r²SCAN, half a hole": -0.17, "LAK, whole hole": -0.07}, "standard_deviation": {"r²SCAN, whole hole": 0.21, "r²SCAN, half a hole": 0.23, "LAK, whole hole": 0.21}, "least": {"r²SCAN, whole hole": -0.64, "r²SCAN, half a hole": -0.7, "LAK, whole hole": -0.67}, "most": {"r²SCAN, whole hole": 0.29, "r²SCAN, half a hole": 0.26, "LAK, whole hole": 0.3}, "mean_by_the_atom's_neighbours,_or_for_a_hydroxyl's_H_by_its_O's": {"In2Ga (3 values)": {"r²SCAN, whole hole": 0.09, "r²SCAN, half a hole": -0.04, "LAK, whole hole": 0.1}, "In2GaZn (3 values)": {"r²SCAN, whole hole": -0.13, "r²SCAN, half a hole": -0.23, "LAK, whole hole": -0.13}, "In3 (6 values)": {"r²SCAN, whole hole": -0.13, "r²SCAN, half a hole": -0.24, "LAK, whole hole": -0.11}, "In3Ga (4 values)": {"r²SCAN, whole hole": -0.24, "r²SCAN, half a hole": -0.36, "LAK, whole hole": -0.25}, "InGaZn2 (3 values)": {"r²SCAN, whole hole": -0.03, "r²SCAN, half a hole": -0.1, "LAK, whole hole": -0.02}}}, "the edge of the most changed O within 4 Å at charge +2, in eV": {"values": 34, "how_many_of_those_are_of_a_form_that": {"leaves a lasting rearrangement of the film": 10, "relaxes to another structure in HSE06": 1, "lies over another that a wider search found at its site": 5}, "mean": {"r²SCAN, whole hole": 531.71, "r²SCAN, half a hole": 531.55, "LAK, whole hole": 531.63}, "standard_deviation": {"r²SCAN, whole hole": 0.48, "r²SCAN, half a hole": 0.56, "LAK, whole hole": 0.5}, "least": {"r²SCAN, whole hole": 530.79, "r²SCAN, half a hole": 530.54, "LAK, whole hole": 530.61}, "most": {"r²SCAN, whole hole": 532.68, "r²SCAN, half a hole": 532.63, "LAK, whole hole": 532.66}, "mean_by_the_atom's_neighbours,_or_for_a_hydroxyl's_H_by_its_O's": {"In2Ga (3 values)": {"r²SCAN, whole hole": 531.52, "r²SCAN, half a hole": 531.3, "LAK, whole hole": 531.48}, "In2GaZn (5 values)": {"r²SCAN, whole hole": 531.81, "r²SCAN, half a hole": 531.63, "LAK, whole hole": 531.75}, "In3 (4 values)": {"r²SCAN, whole hole": 531.24, "r²SCAN, half a hole": 531.07, "LAK, whole hole": 531.16}, "In4 (4 values)": {"r²SCAN, whole hole": 531.22, "r²SCAN, half a hole": 530.96, "LAK, whole hole": 531.12}, "InGaZn (5 values)": {"r²SCAN, whole hole": 531.55, "r²SCAN, half a hole": 531.44, "LAK, whole hole": 531.45}}}, "the edge of the most changed O within 4 Å at charge 0, in eV": {"values": 31, "how_many_of_those_are_of_a_form_that": {"is shallow in r²SCAN, and may ionise in a larger cell": 9, "lies over another that a wider search found at its site": 1, "leaves a lasting rearrangement of the film": 5, "relaxes to another structure in HSE06": 1}, "mean": {"r²SCAN, whole hole": 531.54, "r²SCAN, half a hole": 531.32, "LAK, whole hole": 531.49}, "standard_deviation": {"r²SCAN, whole hole": 0.64, "r²SCAN, half a hole": 0.67, "LAK, whole hole": 0.67}, "least": {"r²SCAN, whole hole": 529.81, "r²SCAN, half a hole": 529.6, "LAK, whole hole": 529.68}, "most": {"r²SCAN, whole hole": 532.52, "r²SCAN, half a hole": 532.36, "LAK, whole hole": 532.51}, "mean_by_the_atom's_neighbours,_or_for_a_hydroxyl's_H_by_its_O's": {"In2Ga (3 values)": {"r²SCAN, whole hole": 531.54, "r²SCAN, half a hole": 531.33, "LAK, whole hole": 531.49}, "In2GaZn (3 values)": {"r²SCAN, whole hole": 531.84, "r²SCAN, half a hole": 531.56, "LAK, whole hole": 531.83}, "In3 (6 values)": {"r²SCAN, whole hole": 530.68, "r²SCAN, half a hole": 530.48, "LAK, whole hole": 530.6}, "In3Ga (4 values)": {"r²SCAN, whole hole": 531.74, "r²SCAN, half a hole": 531.47, "LAK, whole hole": 531.7}, "InGaZn2 (3 values)": {"r²SCAN, whole hole": 532.07, "r²SCAN, half a hole": 531.88, "LAK, whole hole": 532.01}}}, "the mean energy of the most changed O within 4 Å at charge +2, in eV": {"values": 34, "how_many_of_those_are_of_a_form_that": {"leaves a lasting rearrangement of the film": 10, "relaxes to another structure in HSE06": 1, "lies over another that a wider search found at its site": 5}, "mean": {"r²SCAN, whole hole": 538.35, "r²SCAN, half a hole": 538.52, "LAK, whole hole": 538.31}, "standard_deviation": {"r²SCAN, whole hole": 0.27, "r²SCAN, half a hole": 0.34, "LAK, whole hole": 0.26}, "least": {"r²SCAN, whole hole": 537.8, "r²SCAN, half a hole": 537.78, "LAK, whole hole": 537.72}, "most": {"r²SCAN, whole hole": 538.86, "r²SCAN, half a hole": 539.11, "LAK, whole hole": 538.81}, "mean_by_the_atom's_neighbours,_or_for_a_hydroxyl's_H_by_its_O's": {"In2Ga (3 values)": {"r²SCAN, whole hole": 538.28, "r²SCAN, half a hole": 538.41, "LAK, whole hole": 538.23}, "In2GaZn (5 values)": {"r²SCAN, whole hole": 538.31, "r²SCAN, half a hole": 538.51, "LAK, whole hole": 538.26}, "In3 (4 values)": {"r²SCAN, whole hole": 538.14, "r²SCAN, half a hole": 538.19, "LAK, whole hole": 538.09}, "In4 (4 values)": {"r²SCAN, whole hole": 538.06, "r²SCAN, half a hole": 538.08, "LAK, whole hole": 538.03}, "InGaZn (5 values)": {"r²SCAN, whole hole": 538.64, "r²SCAN, half a hole": 538.83, "LAK, whole hole": 538.6}}}, "the mean energy of the most changed O within 4 Å at charge 0, in eV": {"values": 31, "how_many_of_those_are_of_a_form_that": {"is shallow in r²SCAN, and may ionise in a larger cell": 9, "lies over another that a wider search found at its site": 1, "leaves a lasting rearrangement of the film": 5, "relaxes to another structure in HSE06": 1}, "mean": {"r²SCAN, whole hole": 538.41, "r²SCAN, half a hole": 538.53, "LAK, whole hole": 538.39}, "standard_deviation": {"r²SCAN, whole hole": 0.25, "r²SCAN, half a hole": 0.31, "LAK, whole hole": 0.24}, "least": {"r²SCAN, whole hole": 537.86, "r²SCAN, half a hole": 537.81, "LAK, whole hole": 537.83}, "most": {"r²SCAN, whole hole": 538.88, "r²SCAN, half a hole": 539.07, "LAK, whole hole": 538.85}, "mean_by_the_atom's_neighbours,_or_for_a_hydroxyl's_H_by_its_O's": {"In2Ga (3 values)": {"r²SCAN, whole hole": 538.63, "r²SCAN, half a hole": 538.75, "LAK, whole hole": 538.6}, "In2GaZn (3 values)": {"r²SCAN, whole hole": 538.32, "r²SCAN, half a hole": 538.52, "LAK, whole hole": 538.3}, "In3 (6 values)": {"r²SCAN, whole hole": 538.34, "r²SCAN, half a hole": 538.32, "LAK, whole hole": 538.32}, "In3Ga (4 values)": {"r²SCAN, whole hole": 538.28, "r²SCAN, half a hole": 538.38, "LAK, whole hole": 538.26}, "InGaZn2 (3 values)": {"r²SCAN, whole hole": 538.57, "r²SCAN, half a hole": 538.8, "LAK, whole hole": 538.54}}}}